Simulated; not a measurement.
{"formula": "Ba2Zn17", "space_group": "R-3m", "property": "Bader charges", "method": {"name": "r²SCAN, with Bader's analysis of the density", "program": "our DFT code", "known_error": "In our tests on over 100 crystals, our DFT code's and VASP's mean charges of an element differed by 0.01 e in the median, and by about 0.3 e at most, in perchlorates, where our DFT code's match a calculation with all the electrons."}, "notes": ["Sites are numbered by element in the order of the structure's list, and are given only where an element's atoms differ by 0.05 e or more.", "A Bader charge is not an oxidation state: in a salt it's usually smaller, and in an alloy it also counts how the atoms share the space.", "Our own script averages the atoms' charges, and gives any maximum of the density on a bond between two like atoms of a non-metal or metalloid to those atoms.", "Electrons between the atoms, as in an electride, count as an atom's unless the density has a maximum there."], "values": {"mean_charges_e": {"Ba": 1.11, "Zn": -0.13}, "charges_of_unlike_sites_e": {"Zn1": -0.07, "Zn2": -0.1, "Zn3": -0.13, "Zn4": -0.17}, "mean_basin_volumes_Å3": {"Ba": 24.9, "Zn": 16.6}}, "structure": {"cell": {"a": 9.239, "c": 13.473}, "sites": [["Ba", "6c", 0, 0, 0.3417], ["Zn", "6c", 0, 0, 0.0971], ["Zn", "9d", 0.5, 0, 0.5], ["Zn", "18f", 0.2808, 0, 0], ["Zn", "18h", 0.1643, 0.8357, 0.1742]], "relaxed_in": "r²SCAN", "starting_structure": "a calculated one from the Alexandria database"}, "ground_state": {"method": "r²SCAN", "program": "our DFT code", "energy_above_hull_meV_per_atom": 75, "magnetic_order": "none"}, "run_times": {"this_property": ["Our DFT code, r²SCAN single point with Bader charges (19 atoms, 7×7×7 k-mesh): 13 s on 16 vCPUs (AMD EPYC)."]}}